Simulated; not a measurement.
{"formula": "NdNiGe2", "space_group": "Cmcm", "property": "electric field gradients and quadrupole couplings", "method": {"name": "r²SCAN", "program": "our DFT code", "known_error": "In our tests on 74 crystals, 83 quadrupole couplings of various elements lay typically 10% from the measured ones, and within 25% four times in five, though small ones can be far off."}, "notes": ["The gradients are for atoms at rest. Vzz is the tensor's principal value of largest size. A coupling is the size of eQVzz/h, for the isotope's tabulated quadrupole moment Q (Stone, IAEA, INDC(NDS)-0833, 2021). A site's number counts its element's sites in the structure's order.", "The gradient at Ni is less sure than the known error says. In our repeats of gradients over 0.3 × 10²¹ V/m² that passed our other checks, our DFT code's and VASP's sizes differed by over a quarter at 17 of 48 sites of Ni and 12 of 44 of Ir, against 4% of all others.", "In our tests on five metals of lanthanides with 4f in the core, each relaxed in both codes, our DFT code's and VASP's gradients at atoms other than the lanthanide and Pt differed by up to a quarter, and small ones and their asymmetries by more.", "Any hyperfine field from the 4f moments of Nd is left out.", "The remaining notes are on the crystal's structure and ground state.", "Nd is calculated as trivalent, with its 4f electrons held in the core, so their moment and levels are left out. Its PAW file is pslibrary's, regenerated with an added f projector that was set by agreement with VASP."], "caution": "Some of these results are doubtful; see the notes after them.", "values": {"sites": {"Nd": {"Vzz_1e21_V_per_m2": null}, "Ni": {"Vzz_1e21_V_per_m2": 0.97, "asymmetry": 0.69, "isotope": "61Ni", "quadrupole_coupling_size_MHz": 3.81, "highest_NQR_line_MHz": 2.05}, "Ge1": {"Vzz_1e21_V_per_m2": 8.21, "asymmetry": 0.1, "Vzz_axis": "along c", "isotope": "73Ge", "quadrupole_coupling_size_MHz": 38.9, "highest_NQR_line_MHz": 6.48}, "Ge2": {"Vzz_1e21_V_per_m2": -9.55, "asymmetry": 0.25, "Vzz_axis": "along b", "isotope": "73Ge", "quadrupole_coupling_size_MHz": 45.2, "highest_NQR_line_MHz": 7.5}}}, "structure": {"cell": {"a": 4.234, "b": 16.687, "c": 4.197}, "sites": [["Nd", "4c", 0, 0.1084, 0.25], ["Ni", "4c", 0, 0.3178, 0.25], ["Ge", "4c", 0, 0.4571, 0.25], ["Ge", "4c", 0, 0.7496, 0.25]], "relaxed_in": "r²SCAN", "starting_structure": "a calculated one from the Materials Project"}, "ground_state": {"method": "r²SCAN", "program": "our DFT code", "energy_above_hull_meV_per_atom": 0, "magnetic_order_without_4f_moments": "none"}, "notes_on_the_results": {"notes": ["In 10²¹ V/m², Vzz comes out as +3.39 (asymmetry 0.75) at Nd. That isn't given as a value, since the 4f electrons are frozen as a round shell, which leaves out their own gradient.", "By Löwdin's projections, Ge1's p orbital along the axis of Vzz holds 0.86 electrons, and the two across it 1.05 each on average; Ge2's p orbital along the axis of Vzz holds 1.14 electrons, and the two across it 0.93 each on average. These counts move charge from anions to cations, so they compare only between sites with like neighbours, and to about 0.03 electron. In our tests such counts followed large changes of a gradient, but not always those of about 10%.", "At Ni, a coarser mesh of k-points may change the gradient by up to a quarter, or by 0.04 × 10²¹ V/m² where it is small."]}, "run_times": {"this_property": ["Our DFT code, r²SCAN single point with electric field gradients, 2 runs (8 atoms): 13 s (1,200 k-points) and 23 s (2,700 k-points) on 16 vCPUs (AMD EPYC).", "Our DFT code, r²SCAN single point (8 atoms, 576 k-points): 32 s on 4 vCPUs (AMD EPYC).", "Together these used 12 vCPU-minutes."]}}